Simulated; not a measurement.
{"formula": "Rh2TaIn", "space_group": "Pmmm", "property": "electric field gradients and quadrupole couplings", "method": {"name": "r²SCAN", "program": "dft", "known_error": "In our tests on 74 crystals, 83 quadrupole couplings of various elements lay typically 10% from the measured ones, and within 25% four times in five, though small ones can be far off."}, "notes": ["The gradients are for atoms at rest. Vzz is the tensor's principal value of largest size. A coupling is the size of eQVzz/h, for the isotope's tabulated quadrupole moment Q (Stone, IAEA, INDC(NDS)-0833, 2021).", "Spin–orbit coupling is left out, which can move the gradients at and beside Ta and In. In our tests it moved some heavy elements' by next to nothing, and Bi's in Bi₂Se₃ by over half."], "caution": "Some of these results are doubtful; see the notes after them.", "structure": {"cell": {"a": 2.948, "b": 3.617, "c": 6.068}, "sites": [["Rh", "2q", 0, 0, 0.2359], ["Ta", "1f", 0.5, 0.5, 0], ["In", "1h", 0.5, 0.5, 0.5]], "relaxed_in": "r²SCAN", "starting_structure": "a calculated one from the Alexandria database"}, "values": {"sites": {"Rh": {"Vzz_1e21_V_per_m2": 4.92, "asymmetry": 0.7}, "Ta": {"Vzz_1e21_V_per_m2": 11.3, "asymmetry": 0.33, "isotope": "181Ta", "quadrupole_coupling_size_MHz": 868, "highest_NQR_line_MHz": 184}, "In": {"Vzz_1e21_V_per_m2": -7.05, "asymmetry": 0.72, "Vzz_axis": "along c (towards a neighbouring Ta)", "isotope": "115In", "quadrupole_coupling_size_MHz": 132, "highest_NQR_line_MHz": 21.0}}}, "ground_state": {"method": "r²SCAN", "program": "dft", "energy_above_hull_meV_per_atom": 15, "magnetic_order": "none"}, "notes_on_the_results": {"notes": ["By Löwdin's projections, In's p orbital along the axis of Vzz holds 0.88 electrons, and the two across it 0.74 each on average. These counts move charge from anions to cations, so they compare only between sites with like neighbours, and to about 0.03 electron. In our tests an imbalance of under 0.2 electron followed the gradient poorly.", "At Rh and Ta, a coarser mesh of k-points may change the gradient by up to a quarter, or by 0.04 × 10²¹ V/m² where it is small."]}, "run_times": {"this_property": ["r²SCAN single point with electric field gradients, 2 runs (4 atoms): 14 s (6,000 k-points) and 39 s (15,444 k-points) on 16 vCPUs (Intel Xeon).", "r²SCAN single point (4 atoms, 3,264 k-points): 24 s on 4 vCPUs (AMD EPYC).", "Together these used 16 vCPU-minutes."]}}